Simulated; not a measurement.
{"formula": "RbMoBr6", "space_group": "C2/c", "property": "magnetic ground state among collinear orders", "method": {"name": "r²SCAN+U+rVV10 (U = 2.7 eV on Mo)", "program": "dft", "known_error": "On oxides and halides with a U in our tests, it told rightly whether a magnet has a net moment or is an antiferromagnet in 158 of 184, missed measured ordered moments by 0.3 μB on average, and gave an order to 10 of 11 that really have none. Its competing phases and elements may have used any of our builds. Put on one zero, their energies agreed within 0.13 meV per atom in nine of ten, but about one magnetic run in fifty ended in another state."}, "notes": ["The moments are spins alone, and a site's is that within a sphere whose radius is about 0.4 of its atom's shortest bond. That holds only a third to three quarters of a 4d or 5d ion's spin.", "A label such as Br1 counts that element's sites, in the structure's order."], "caution": "Some of these results are doubtful; see the notes after them.", "structure": {"cell": {"a": 10.276, "b": 8.555, "c": 11.997, "beta": 98.05}, "sites": [["Rb", "4e", 0, 0.0083, 0.25], ["Mo", "4c", 0.25, 0.25, 0], ["Br", "8f", 0.0273, 0.332, 0.9134], ["Br", "8f", 0.1752, 0.0297, 0.5166], ["Br", "8f", 0.1919, 0.3171, 0.1933]], "relaxed_in": "r²SCAN+U+rVV10 (U = 2.7 eV on Mo)", "starting_structure": "a calculated one from the Alexandria database"}, "values": {"magnetic_order": "ferromagnetic", "kind_of_order_is_decided_in_this_method": false, "net_moment_μB_per_formula_unit": 1.0, "magnetisation_T": 0.045, "site_moments_μB": {"Mo": 1.09, "Br1": -0.09, "Br2": -0.05}, "list_of_orders": [{"order": "parallel spins", "energy_meV_per_magnetic_atom": 0}, {"order": "spins opposed in none of the Mo–Mo pairs at 6.69 Å, half at 7.33 Å and half at 7.37 Å", "energy_meV_per_magnetic_atom": 0.5}, {"order": "spins opposed in none of the Mo–Mo pairs at 6.69 Å, all at 7.33 Å and all at 7.37 Å", "energy_meV_per_magnetic_atom": 0.9}, {"order": "spins opposed in half of the Mo–Mo pairs at 6.69 Å, half at 7.33 Å and none at 7.37 Å", "energy_meV_per_magnetic_atom": 2.5}, {"order": "spins opposed in all of the Mo–Mo pairs at 6.69 Å, none at 7.33 Å and all at 7.37 Å", "energy_meV_per_magnetic_atom": 6.2}]}, "ground_state": {"method": "r²SCAN+U+rVV10", "program": "dft", "energy_above_hull_meV_per_atom": 112}, "notes_on_the_results": {"notes": ["By their coarse meshes of k-points, the list's energies can be several meV off.", "The magnetic order is undecided, since the lowest states are too close to rank with confidence. One of them has opposed spins and no net moment, and the values are for another.", "This is the lowest state found from 15 collinear starts. The list's distances and energies, per Mo, are from rougher runs with fewer k-points, on the structure relaxed from parallel spins. With the full k-points, and relaxed only where that promised a gain, the best other state of short period (spins opposed in none of the pairs at 6.69 Å, all at 7.33 Å and all at 7.37 Å) lies 1.0 meV per Mo higher. An order that turns over less often, as with two layers up and two down, or unevenly, as with one spin in four, lies closer to parallel spins, at +0.6 meV per Mo with the full k-points, but isn't counted as the best other state. In the rougher runs, an opposed order at +2.5 meV per Mo has a gap in r²SCAN+U+rVV10 that is 0.30 eV wider than parallel spins'. The list leaves out further states, from +2.5 up.", "The electrons with a U may settle in several states, and this is the lowest that a search found in this cell.", "The gap in r²SCAN+U+rVV10 may be too narrow, but a U on Mo or W can also open a gap in a crystal that is really a metal."]}}